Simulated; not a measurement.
{"formula": "AuInSb2", "space_group": "P2/m", "property": "Bader charges", "method": {"name": "r²SCAN+rVV10, with Bader's analysis of the density", "program": "our DFT code", "known_error": "In our tests on over 100 crystals, our DFT code's and VASP's mean charges of an element differed by 0.01 e in the median, and by about 0.3 e at most, in perchlorates, where our DFT code's match a calculation with all the electrons."}, "notes": ["A Bader charge is not an oxidation state: in a salt it's usually smaller, and in an alloy it also counts how the atoms share the space.", "Our own script averages the atoms' charges, and gives any maximum of the density on a bond between two like atoms of a non-metal or metalloid to those atoms.", "Electrons between the atoms, as in an electride, count as an atom's unless the density has a maximum there.", "The values leave out spin–orbit coupling."], "values": {"mean_charges_e": {"Au": -0.67, "In": 0.51, "Sb": 0.08}, "mean_basin_volumes_Å3": {"Au": 25.4, "In": 23.9, "Sb": 27.3}}, "structure": {"cell": {"a": 4.944, "b": 4.186, "c": 5.26, "beta": 107.33}, "sites": [["Au", "1a", 0, 0, 0], ["In", "1g", 0.5, 0, 0.5], ["Sb", "2n", 0.2321, 0.5, 0.7955]], "relaxed_in": "r²SCAN+rVV10", "starting_structure": "a calculated one from the Alexandria database"}, "ground_state": {"method": "r²SCAN+rVV10", "program": "our DFT code", "energy_above_hull_meV_per_atom": 86, "magnetic_order": "none"}, "run_times": {"this_property": ["Our DFT code, r²SCAN+rVV10 single point with Bader charges (4 atoms, 2,016 k-points): 9 s on 16 vCPUs (AMD EPYC)."]}}